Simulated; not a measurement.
{"formula": "RbKTeSe4", "space_group": "Cm", "property": "band gap", "method": {"name": "HSE06, without phonons or spin–orbit coupling, but for the values that name the coupling", "program": "dft", "known_error": "In our tests on 150 semiconductors to which it gave 1 to 4 eV, HSE06 missed the measured gap by 0.3 eV on average, and was up to about 1 eV too narrow in ionic ones."}, "notes": ["HSE06's band edges were sought on its k-mesh, at points where the ground state's bands lie at or near their edges, and where its own levels pointed to a narrower gap. So a place that symmetry doesn't fix is usually taken from those bands, and is only rough.", "The change that spin–orbit coupling makes to the gap is from HSE06 made self-consistent with it.", "In our tests on 16 gaps under 4 eV, HSE06 with the coupling was 0.2 eV narrower than measured on average, and it can be 1 eV narrower in an ionic crystal.", "Coordinates of k are in the reciprocal axes of the conventional cell."], "values": {"band_gap_eV": 1.58, "gap_type": "indirect", "valence_top_at": "Γ", "conduction_bottom_at": "near k = (1, 0.33, −0.5)", "least_direct_gap_eV": 1.72, "least_direct_gap_at": "near k = (0.73, 0.4, −0.35)", "band_gap_with_spin_orbit_eV": 1.53, "least_direct_gap_with_spin_orbit_eV": 1.69}, "structure": {"cell": {"a": 10.777, "b": 8.463, "c": 5.264, "beta": 116.21}, "sites": [["Rb", "2a", 0, 0, 0], ["K", "2a", 0.3556, 0, 0.6678], ["Te", "2a", 0.6777, 0, 0.3327], ["Se", "4b", 0.0914, 0.2607, 0.5951], ["Se", "4b", 0.2646, 0.2578, 0.0737]], "relaxed_in": "r²SCAN+rVV10", "starting_structure": "a calculated one from the Open Quantum Materials Database"}, "ground_state": {"method": "r²SCAN+rVV10", "program": "dft", "energy_above_hull_meV_per_atom": 3, "band_gap_eV": 1.06, "band_gap_with_spin_orbit_eV": 1.03, "magnetic_order": "none"}, "run_times": {"this_property": ["HSE06 single point with band energies, 2 runs (7 atoms): 9 s (24 k-points, bands at 2 k-points) and 38 s (75 k-points, bands at 7 k-points) on 16 vCPUs.", "HSE06+SOC single point with band energies (7 atoms, 24 k-points, bands at 2 k-points): 2.6 min on 16 vCPUs (Intel Xeon).", "Together these used 54 vCPU-minutes."]}}